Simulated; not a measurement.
{"material": "amorphous SiO₂/largely crystalline HfO₂ with an oxide layer of 50% Ba and 50% W", "family": "dipole layers between amorphous silica and largely crystalline hafnia", "design": {"dopant": "Ba", "codopant": "W", "share": 50}, "added_cations_1e14_per_cm2": {"Ba": 3.63, "W": 3.63}, "method": "Learned potentials made this structure. NEP89 quenched the two films, and PET-MAD relaxed them, and then, with every mass set to 25 u, melted the middle of the stack at 5000 K, held it at 3200 K for 4.5 ps, cooled it to 1400 K in 9 ps and then to 100 K, and relaxed it. r²SCAN at 500 eV (PAW, Γ point, dipole correction) then relaxed it for up to 12 steps, towards 0.12 eV/Å. Atoms tagged 0 stayed where the potentials put them, and those tagged 2 moved as one body. The undoped stacks' and crystalline oxides' values were calculated beforehand in the DFT code, with the same PAW files. A threshold shift is the vacuum step of a blank, which is the same stack with a layer of HfO₂, less this stack's.", "check_against_measurements": "This method missed its check: for six elements, differences between mean shifts were 0.32 V off, where 0.25 was allowed and predicting no change gives 0.44. That supports a large change's direction, and not its size. The other quantities are unchecked. No measured shift was compared for Ba. No measured shift was compared for W.", "limits": "There is no silicon channel, gate metal or fixed charge, and the layer was put at the interface by hand. The potentials have no explicit long-range electrostatics. PET-MAD's energies favour large dipoles more than r²SCAN's do, so it probably exaggerates differences between layers. The slab's free faces can set its gap. The melt's height is fixed by an assumed volume for each oxide, which the added thickness mostly repeats.", "note": "This is one small glass. Its step scatters from glass to glass by 0.6 to 1.2 V, depending on the layer, so only the mean of many is a prediction. A state's shares are as the DFT code divides it among the atoms, and another division would give other shares.", "zero_of_the_shifts": "The blank only adds HfO₂ to HfO₂, which should shift nothing, yet its vacuum step lies 0.26 ± 0.05 V from that of the stack with no layer, for an unknown cause. So the zero of these shifts is unsure by about that much, and those from the blank were mostly more negative than the measured ones.", "threshold_shift_of_all_cells_V": {"mean": -0.804, "standard_error": 0.086, "cells": 128, "mean_from_the_stack_with_no_layer": -0.54}, "r2SCAN": {"vacuum_step_hafnia_less_silica_eV": -0.27, "slab_gap_eV": 2.722, "highest_filled_state_shares": {"Si": 0.0, "O": 0.95, "Hf": 0.05, "W": 0.0, "Ba": 0.0}, "lowest_empty_state_shares": {"Si": 0.0, "O": 0.39, "Hf": 0.05, "W": 0.56, "Ba": 0.0}, "threshold_shift_V": -0.126, "largest_force_left_eV_per_angstrom": 0.088, "dopants": {"Ba": {"effective_coordination_number": 6.04, "oxygen_bond_angstrom": 2.744, "share_of_its_oxygens_on_Si": 0.61, "share_of_its_oxygens_on_Hf": 0.39}, "W": {"effective_coordination_number": 4.38, "oxygen_bond_angstrom": 1.832, "share_of_its_oxygens_on_Si": 0.06, "share_of_its_oxygens_on_Hf": 0.67}}, "Si_O_Si_bridges": 44, "oxygens_on_one_Si": 8, "O_O_bonds": 0}, "structure_from_the_learned_potentials": {"cell_angstrom": [10.5, 10.5, 31.0], "elements": "Si O O Si Si Si Si O O Si Si O Si O O O O O O Si O O Si O O O O Si O Si O Si O O O O O O Si O O O Si O Si O Si Si O Si O Si Si O O Si O O O O O O O Si O Si O O O O O O O O O O Hf O O O O O O Hf Hf O Hf Hf Hf Hf O Hf O O Hf Hf Hf O O O O O O Hf Hf O O O O O O O Hf O O Hf O O O O O Hf O Hf O O O O O O O Hf O Hf O Hf Hf O O O Hf O Hf Hf O O O O W O Ba O O O O O O W W O Ba O O Ba Ba O O W", "tags": "111001111100101010001101100110101000101010111000011100101001101101110101111211211211111112111211211121221121112122111221211122121221121121112211111111111111111111111111", "positions_angstrom": [[9.81, 0.977, 13.182], [4.009, 4.198, 10.729], [3.735, 5.571, 12.958], [3.596, 3.694, 6.553], [5.059, 10.08, 8.373], [8.76, 3.634, 11.991], [2.951, 4.841, 11.798], [9.879, 10.118, 12.266], [3.361, 4.231, 16.861], [1.973, 8.694, 12.008], [6.963, 6.134, 8.141], [6.933, 4.547, 8.431], [10.02, 9.454, 10.771], [4.485, 0.013, 5.163], [2.493, 2.9, 14.966], [4.47, 0.942, 7.677], [2.219, 10.328, 11.71], [0.477, 1.61, 7.82], [4.698, 9.013, 7.225], [1.615, 8.083, 7.012], [1.944, 3.754, 12.514], [10.252, 5.849, 9.273], [4.222, 6.594, 6.506], [10.133, 4.152, 11.262], [7.677, 3.645, 10.771], [10.227, 4.294, 7.162], [6.672, 10.283, 8.54], [4.761, 9.037, 11.195], [3.456, 1.801, 12.902], [5.058, 1.201, 6.16], [8.931, 2.003, 12.294], [3.952, 9.093, 5.762], [10.141, 0.105, 9.67], [4.401, 7.62, 5.225], [2.312, 8.982, 5.803], [0.42, 6.954, 6.94], [3.51, 8.152, 11.694], [8.428, 6.353, 7.438], [4.194, 3.068, 9.584], [5.656, 6.439, 7.248], [0.783, 8.445, 10.872], [4.059, 3.789, 8.101], [3.43, 0.874, 11.576], [3.377, 1.749, 10.2], [7.136, 3.229, 9.323], [4.502, 2.638, 5.709], [7.608, 0.792, 7.641], [0.862, 3.185, 7.637], [8.03, 2.126, 8.512], [7.516, 7.615, 10.859], [1.443, 8.098, 13.377], [0.632, 4.814, 10.161], [9.959, 5.845, 7.679], [2.048, 3.235, 6.537], [8.629, 8.713, 10.446], [10.395, 0.1, 8.074], [6.909, 6.96, 9.513], [1.39, 3.783, 9.064], [3.802, 5.15, 5.905], [4.409, 9.456, 9.677], [4.835, 0.039, 11.876], [8.996, 0.065, 7.212], [5.018, 2.308, 15.867], [2.087, 2.493, 13.48], [0.916, 9.347, 7.813], [3.494, 2.773, 16.208], [5.716, 2.519, 9.634], [6.165, 8.349, 11.491], [6.688, 1.162, 6.325], [1.83, 5.625, 10.897], [2.917, 7.122, 7.421], [8.052, 6.719, 12.037], [1.462, 1.043, 21.448], [7.299, 9.592, 19.539], [8.719, 2.655, 16.03], [6.792, 0.346, 25.837], [8.707, 0.602, 16.643], [10.025, 6.311, 16.018], [8.722, 6.122, 24.197], [9.141, 9.105, 16.484], [1.344, 3.912, 21.459], [9.986, 4.082, 23.456], [3.88, 10.366, 21.725], [5.332, 1.012, 17.527], [8.458, 8.12, 20.164], [2.129, 3.024, 19.273], [0.516, 4.427, 19.673], [2.947, 8.922, 20.629], [0.25, 2.471, 22.464], [5.32, 5.922, 24.707], [9.138, 7.671, 22.068], [5.623, 2.389, 22.925], [3.998, 2.458, 21.693], [3.633, 9.513, 24.665], [6.119, 10.277, 20.941], [10.381, 5.982, 22.798], [7.659, 7.7, 23.491], [9.786, 2.64, 20.616], [6.549, 7.58, 17.364], [0.167, 4.142, 14.848], [6.705, 4.923, 25.681], [4.528, 7.386, 15.529], [0.425, 7.623, 23.961], [5.552, 9.964, 24.647], [0.212, 0.054, 19.938], [6.561, 8.468, 21.814], [7.466, 2.788, 23.747], [6.221, 6.183, 22.93], [6.753, 8.388, 14.619], [3.639, 7.699, 22.296], [2.044, 2.585, 23.582], [10.071, 5.72, 20.822], [2.797, 0.657, 23.409], [6.118, 7.992, 24.817], [9.477, 0.971, 18.597], [5.208, 6.761, 21.184], [7.755, 4.174, 19.081], [6.438, 0.378, 23.03], [4.678, 4.209, 23.684], [4.08, 5.076, 20.917], [3.566, 6.653, 25.209], [2.981, 4.215, 22.554], [0.575, 0.445, 16.553], [10.225, 7.803, 17.361], [8.601, 9.379, 24.108], [9.945, 0.914, 23.552], [7.714, 5.176, 16.557], [8.957, 2.509, 25.786], [6.727, 1.789, 20.997], [1.893, 5.748, 23.174], [4.513, 1.399, 24.233], [8.082, 2.238, 19.596], [0.778, 1.567, 13.462], [8.234, 1.038, 24.668], [6.947, 6.594, 20.034], [10.252, 9.365, 22.887], [8.359, 4.165, 24.882], [10.143, 8.768, 19.139], [8.773, 6.794, 18.476], [7.198, 1.622, 17.921], [2.516, 7.781, 23.965], [1.511, 9.712, 23.713], [3.282, 1.537, 19.991], [3.57, 4.496, 18.862], [4.61, 2.662, 18.835], [8.964, 0.518, 14.484], [4.301, 7.813, 19.77], [1.644, 8.451, 16.848], [7.156, 5.698, 18.281], [10.273, 4.097, 17.701], [2.246, 6.134, 15.037], [3.069, 1.427, 17.122], [5.399, 5.405, 18.291], [2.56, 10.255, 14.863], [8.09, 4.187, 13.331], [1.898, 5.631, 18.95], [1.099, 8.792, 21.274], [2.19, 10.217, 16.517], [9.492, 4.306, 16.108], [4.832, 0.227, 19.407], [9.36, 8.032, 13.913], [6.686, 10.452, 16.219], [4.369, 9.732, 16.827], [6.152, 5.947, 13.573], [6.461, 1.467, 13.789], [2.193, 10.326, 19.212], [9.258, 10.127, 21.218], [5.75, 8.529, 16.107]]}, "structure_after_r2SCAN": {"cell_angstrom": [10.5, 10.5, 31.0], "elements": "Si O O Si Si Si Si O O Si Si O Si O O O O O O Si O O Si O O O O Si O Si O Si O O O O O O Si O O O Si O Si O Si Si O Si O Si Si O O Si O O O O O O O Si O Si O O O O O O O O O O Hf O O O O O O Hf Hf O Hf Hf Hf Hf O Hf O O Hf Hf Hf O O O O O O Hf Hf O O O O O O O Hf O O Hf O O O O O Hf O Hf O O O O O O O Hf O Hf O Hf Hf O O O Hf O Hf Hf O O O O W O Ba O O O O O O W W O Ba O O Ba Ba O O W", "tags": "111001111100101010001101100110101000101010111000011100101001101101110101111211211211111112111211211121221121112122111221211122121221121121112211111111111111111111111111", "positions_angstrom": [[10.035, 1.14, 13.151], [4.122, 4.297, 10.689], [3.904, 5.723, 12.882], [3.596, 3.694, 6.553], [5.059, 10.08, 8.373], [8.857, 3.686, 11.936], [3.085, 4.981, 11.747], [10.01, 10.22, 12.316], [3.85, 4.588, 16.72], [2.029, 8.862, 12.062], [6.963, 6.134, 8.141], [6.933, 4.547, 8.431], [10.062, 9.504, 10.832], [4.485, 0.013, 5.163], [2.744, 3.157, 14.956], [4.47, 0.942, 7.677], [2.277, 10.478, 11.74], [0.477, 1.61, 7.82], [4.698, 9.013, 7.225], [1.615, 8.083, 7.012], [2.103, 3.893, 12.479], [10.295, 5.881, 9.26], [4.222, 6.594, 6.506], [10.229, 4.329, 11.324], [7.826, 3.682, 10.688], [10.227, 4.294, 7.162], [6.672, 10.283, 8.54], [4.793, 9.102, 11.197], [3.626, 1.948, 12.884], [5.058, 1.201, 6.16], [9.192, 2.082, 12.155], [3.952, 9.093, 5.762], [10.128, 0.097, 9.668], [4.401, 7.62, 5.225], [2.312, 8.982, 5.803], [0.42, 6.954, 6.94], [3.537, 8.273, 11.762], [8.428, 6.353, 7.438], [4.245, 3.124, 9.589], [5.656, 6.439, 7.248], [0.856, 8.532, 10.936], [4.059, 3.789, 8.101], [3.514, 0.989, 11.586], [3.404, 1.835, 10.201], [7.17, 3.242, 9.315], [4.502, 2.638, 5.709], [7.608, 0.792, 7.641], [0.862, 3.185, 7.637], [8.03, 2.126, 8.512], [7.526, 7.612, 10.907], [1.523, 8.345, 13.472], [0.712, 4.882, 10.153], [9.959, 5.845, 7.679], [2.048, 3.235, 6.537], [8.684, 8.712, 10.601], [10.395, 0.1, 8.074], [6.98, 6.968, 9.52], [1.39, 3.783, 9.064], [3.802, 5.15, 5.905], [4.399, 9.468, 9.674], [4.904, 0.121, 11.829], [8.996, 0.065, 7.212], [5.39, 2.639, 15.7], [2.292, 2.68, 13.492], [0.916, 9.347, 7.813], [3.877, 3.106, 16.104], [5.756, 2.542, 9.66], [6.183, 8.391, 11.464], [6.688, 1.162, 6.325], [1.944, 5.71, 10.816], [2.917, 7.122, 7.421], [8.011, 6.705, 12.106], [2.024, 1.488, 21.356], [7.832, 10.071, 19.438], [9.36, 2.988, 16.095], [7.359, 0.786, 25.746], [9.096, 0.943, 16.605], [10.622, 6.71, 16.099], [9.289, 6.562, 24.106], [9.593, 9.462, 16.393], [1.909, 4.336, 21.37], [10.553, 4.522, 23.365], [4.426, 10.779, 21.634], [5.803, 1.422, 17.455], [8.98, 8.601, 20.103], [2.68, 3.469, 19.195], [1.088, 4.861, 19.578], [3.488, 9.356, 20.517], [0.804, 2.918, 22.376], [5.887, 6.362, 24.616], [9.702, 8.099, 21.98], [6.184, 2.844, 22.841], [4.549, 2.867, 21.623], [4.2, 9.954, 24.574], [6.65, 10.724, 20.86], [10.945, 6.42, 22.713], [8.226, 8.14, 23.4], [10.328, 3.024, 20.526], [7.129, 7.938, 17.226], [0.374, 4.673, 14.624], [7.271, 5.364, 25.59], [4.898, 7.627, 15.702], [0.991, 8.063, 23.87], [6.119, 10.405, 24.556], [0.729, 0.521, 19.863], [7.146, 8.91, 21.699], [8.033, 3.229, 23.656], [6.769, 6.632, 22.825], [6.891, 8.828, 14.489], [4.2, 8.14, 22.197], [2.611, 3.025, 23.491], [10.628, 6.122, 20.743], [3.363, 1.097, 23.318], [6.685, 8.433, 24.726], [9.943, 1.376, 18.528], [5.728, 7.187, 21.107], [8.346, 4.615, 18.941], [7.004, 0.818, 22.938], [5.245, 4.649, 23.592], [4.637, 5.498, 20.81], [4.133, 7.094, 25.118], [3.532, 4.644, 22.469], [1.057, 0.768, 16.566], [10.748, 8.264, 17.313], [9.168, 9.82, 24.017], [10.512, 1.354, 23.461], [8.268, 5.586, 16.425], [9.524, 2.949, 25.695], [7.264, 2.235, 20.903], [2.46, 6.188, 23.083], [5.08, 1.84, 24.142], [8.608, 2.666, 19.49], [0.989, 1.742, 13.494], [8.801, 1.478, 24.576], [7.461, 7.017, 19.93], [10.82, 9.802, 22.814], [8.925, 4.605, 24.791], [10.66, 9.235, 19.083], [9.313, 7.242, 18.434], [7.652, 2.07, 17.832], [3.083, 8.221, 23.874], [2.078, 10.152, 23.622], [3.809, 1.98, 19.921], [4.125, 4.923, 18.729], [5.135, 3.093, 18.748], [9.19, 0.842, 14.486], [4.868, 8.257, 19.678], [2.198, 8.805, 16.885], [7.711, 6.165, 18.214], [10.939, 4.493, 17.608], [2.575, 6.474, 15.038], [3.541, 1.81, 17.103], [5.963, 5.795, 18.159], [3.035, 10.567, 14.872], [8.052, 4.08, 13.258], [2.473, 6.068, 18.874], [1.651, 9.235, 21.187], [2.675, 10.573, 16.54], [9.968, 4.686, 16.111], [5.346, 0.662, 19.331], [9.491, 8.068, 13.962], [7.102, 10.779, 16.238], [4.806, 10.08, 16.849], [6.298, 5.898, 13.76], [6.673, 1.504, 13.669], [2.704, 10.756, 19.114], [9.79, 10.549, 21.144], [6.101, 8.859, 16.093]]}, "run_times": ["melt and quench of 2 cells with the learned potential PET-MAD, 64 runs (168 atoms): 2,217 to 6,016 s each on 4 vCPUs (AMD EPYC, Intel Xeon).", "r²SCAN relaxation, 128 runs (168 atoms): 144 to 1,282 s each on 16 vCPUs (AMD EPYC, Intel Xeon).", "HSE06 single point, 4 runs (168 atoms): 447 to 1,241 s each on 16 vCPUs (AMD EPYC, Intel Xeon)."]}